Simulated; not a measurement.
{"formula": "AgMnSeF2", "space_group": "P4/mmm", "property": "optical response and colour of a metal", "method": {"name": "r²SCAN", "program": "dft", "known_error": "In our tests on 21 metals, its reflectance near 633 nm missed the measured one by 4 percentage points in the median, but by 19 to 28 in copper, TiN and AuAl₂, and in an earlier test by 38 in VN."}, "notes": ["The spectrum is that of independent particles, without local fields or spin–orbit coupling. The free electrons' damping isn't calculated, but taken as 0.1 eV. The transitions between bands are smeared by 0.1 eV, and their lifetimes, which would smooth peaks and dips, are left out.", "A reflectance is a flat surface's at normal incidence, and the colour is that of its mirror reflection in daylight. They and ε are means over polarisations. The film is free-standing and has that mean ε, and the sunlight is AM1.5G. The sphere is far smaller than the wavelength, and a value for a range is a mean over photon energy. The dip is the lowest clear local minimum from 390 to 750 nm, and its place is only rough.", "r²SCAN puts the filled d bands of Ag too high, so any transitions from them begin too low, in a true metal by some tenths of an eV. These are the figures of the magnetic order that is given, and can change much with that order. The plasma energy and colour can be far off if the moments are false.", "The lowest plasmon is taken as the first energy at which ε₁ rises through zero with an ε₂ under 2, or under 5 if that zero is sharp. The strongest peak of energy loss can lie far higher.", "The remaining notes are on the crystal's structure and ground state.", "Without a U, r²SCAN can turn an insulating oxide or halide with moments into a metal.", "r²SCAN can give a metal moments that are too large, or that the real one lacks, and can choose the wrong order."], "values": {"unscreened_plasma_energy_of_free_electrons_eV": 4.33, "least_unscreened_plasma_energy_over_polarisations_eV": 2.75, "polarisation_of_plasmon_and_onset": "across c", "lowest_plasmon_eV": 2.17, "interband_onset_eV": null, "width_of_clear_window_above_plasmon_eV": 0.92, "reflectance_percent": {"450 nm": 9, "550 nm": 5, "633 nm": 53, "650 nm": 55}, "permittivity_at_633_nm": {"ε1": -0.42, "ε2": 0.41}, "dip_in_reflectance": {"wavelength_nm": 530, "reflectance_percent": 4}, "interband_ε2": {"0.5 eV": 5.6, "0.75 eV": 4.3, "1 eV": 3.0, "1.25 eV": 1.3, "1.5 eV": 0.63, "2 eV": 0.15, "3 eV": 0.65, "5 eV": 4.0}, "plasmonic_quality_−ε1/ε2_at_633_nm": 1.0, "colour_CIELAB": {"L*": 50, "a*": 50, "b*": 25, "C*": 56}, "sunlight_absorbed_by_an_opaque_piece_percent": 49, "daylight_through_a_10_nm_film_percent": 95, "width_of_hyperbolic_range_eV": 0.42, "absorption_of_a_small_sphere_in_water_um2_per_um3": {"400 to 700 nm": 16, "700 to 1350 nm": 30}, "mean_interband_ε2_from_800_to_2500_nm": 2.8}, "structure": {"cell": {"a": 3.875, "c": 5.474}, "sites": [["Ag", "1a", 0, 0, 0], ["Mn", "1d", 0.5, 0.5, 0.5], ["Se", "1c", 0.5, 0.5, 0], ["F", "2e", 0, 0.5, 0.5]], "relaxed_in": "r²SCAN", "starting_structure": "a calculated one from the Alexandria database"}, "ground_state": {"method": "r²SCAN", "program": "dft", "energy_above_hull_meV_per_atom": 95, "magnetic_order": "ferromagnetic"}, "notes_on_the_results": {"notes": ["The free electrons' plasma energy is 4.33 eV (4.9 across c and 2.8 along c). The plasmon is given for light polarised across c, where the crystal conducts best. With the transitions between bands, the lowest plasmon lies at 2.17 eV, where that polarisation's ε₁ rises through zero and ε₂, with the free electrons' part, is 0.37. By axis, the lowest plasmons are: 2.17 eV across c and 1.59 eV along c.", "Up to 8 eV, the mean ε₂ of the transitions between bands has a local peak of 7.1 at 4.2 eV. For light polarised across c, the ε₂ of the transitions between bands is already over 1 at 0.3 eV, the lowest energy that is looked at, so no onset is given. But it falls under 1 higher up. Counting only energies below 5 eV, it stays there longest from 1.22 eV, and that stretch ends at 3.10 eV. It stays under 1 from the plasmon up to 3.10 eV, which is a clear window of 0.92 eV.", "At 633 nm, by axis, ε is −1.7 + 0.45i across c and 2.0 + 0.31i along c. Depending on the polarisation, it reflects 77% across c and 3% along c, a contrast of 74 points.", "Between 0.5 and 5 eV, a small sphere of it in water absorbs with its most prominent peak at 1.77 eV, where its cross-section for each volume is 191 μm² per μm³ and ε is −3.5 + 0.66i for the polarisation that absorbs most. The sphere's plasmon needs ε₁ near −3.5 and a small ε₂.", "From 1.70 eV to 2.12 eV the crystal is hyperbolic: ε₁ is negative for one polarisation and positive for another, and in both larger in size than ε₂. The loss matters least at 1.88 eV, where ε is −2.4 + 0.52i across c and 1.7 + 0.37i along c. Its lower end is set by the positive ε₁, and just beyond it ε is 0.64 + 0.65i along c. Its upper end is set by the negative ε₁, and just beyond it ε is −0.31 + 0.37i across c."]}, "run_times": {"this_property": ["r²SCAN single point with independent-particle optics (5 atoms, 1,296 k-points, 31 empty bands, spin-polarised): 60 min on 4 vCPUs (AMD EPYC)."]}}